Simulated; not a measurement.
{"formula": "RbTlCdBr6", "space_group": "P312", "property": "relaxed structure and formation energy", "method": {"name": "r²SCAN+rVV10", "program": "our DFT code"}, "notes": ["A learned potential took the relaxation's first steps, and DFT finished it. No distortion of lower symmetry was looked for, except any that an order of spins or orbitals brings, so the crystal may be unstable against one.", "The values with spin–orbit coupling rest on a further run, with no atom moved. All the others leave it out. In our tests on six compounds, our DFT code and VASP differed by 0.01 eV per atom on average in the coupling's effect on the formation energy.", "The hull is built from a list of measured and predicted phases of these elements, in the same method. Most of those were relaxed by a learned potential and then loosely by DFT, which in a few left the potential's cell as it was.", "Without spin–orbit coupling, which lowers free atoms of Tl, Pb, Bi and Po, the cohesive energy is too high.", "The formation energy is relative to bcc Rb, hcp Tl, hcp Cd and solid Br₂.", "Our list of phases has no other structure of this formula, so none was compared.", "The gap of a halide in r²SCAN+rVV10 is typically 25 to 35% too narrow, by our tests.", "With spin–orbit coupling a gap in r²SCAN+rVV10 is usually too narrow, so it needn't be nearer the real one than the gap without."], "structure": {"cell": {"a": 7.13, "c": 7.357}, "sites": [["Rb", "1a", 0, 0, 0], ["Tl", "1d", "1/3", "2/3", 0.5], ["Cd", "1f", "2/3", "1/3", 0.5], ["Br", "6l", 0.0007, 0.3728, 0.2808]], "relaxed_in": "r²SCAN+rVV10", "before_relaxation": {"source": "a calculated one from the Alexandria database", "space_group": "P312", "cell": {"a": 7.268, "c": 7.665}, "sites": [["Rb", "1a", 0, 0, 0], ["Tl", "1d", "1/3", "2/3", 0.5], ["Cd", "1f", "2/3", "1/3", 0.5], ["Br", "6l", 0.0007, 0.3753, 0.2865]]}}, "values": {"formation_energy_eV_per_atom": -1.041, "energy_above_hull_meV_per_atom": 31, "cohesive_energy_eV_per_atom": 2.53, "band_gap_eV": 2.0, "gap_is_direct": false, "least_direct_gap_eV": 2.04, "density_g_per_cm3": 4.52, "volume_Å3_per_atom": 35.99, "magnetic_order": "none", "formation_energy_with_spin_orbit_eV_per_atom": -1.031, "band_gap_with_spin_orbit_eV": 1.88, "least_direct_gap_with_spin_orbit_eV": 1.92, "dimensions_of_bonding": 3, "is_polar": false, "nearest_neighbours_Å": {"Cd–Br": 2.77, "Tl–Br": 2.77, "Rb–Br": 3.36}, "neighbours": {"Rb": "6 Br at 3.36 Å [RbBr₆ octahedron, angles 86 to 94°]", "Tl": "6 Br at 2.77 Å [TlBr₆ octahedron, angles 84 to 98°]", "Cd": "6 Br at 2.77 Å [CdBr₆ octahedron, angles 84 to 98°]", "Br": "1 Tl at 2.77 Å, 1 Cd at 2.77 Å (Tl–Br–Cd 96°) and 1 Rb at 3.36 Å"}, "lowest_mixture_of_other_formulas": [{"formula": "Rb3Tl2Br9", "space_group": "P2_1/c", "share_of_atoms": 0.518, "formation_energy_eV_per_atom": -1.229, "structure_is_by_analogy": true}, {"formula": "CdBr2", "space_group": "P6_3mc", "share_of_atoms": 0.333, "formation_energy_eV_per_atom": -1.048, "structure_is_from": "the Materials Project"}, {"formula": "TlBr3", "space_group": "C2/m", "share_of_atoms": 0.148, "formation_energy_eV_per_atom": -0.577, "structure_is_by_analogy": true}], "energy_above_that_mixture_meV_per_atom": 31}, "notes_on_the_results": {"notes": ["Through its 6 Br, Tl shares edges with 3 Cd. Through its 6 Br, Cd shares edges with 3 Tl. That count leaves out Rb.", "No moments survive from a start with parallel spins.", "The band gap is indirect, from a point near k = (0.17, −0.08, 0.42) to Γ. The least direct gap lies at Γ. Here k is in the reciprocal axes of the conventional cell."], "on_the_method": {"known_error": "On compounds with a large volume per atom in our tests, it missed measured formation enthalpies by 0.06 eV per atom and volumes by 1.7% on average. Its competing phases and elements may have used any of our builds. Put on one zero, their energies agreed within 0.13 meV per atom in nine of ten, but about one magnetic run in fifty ended in another state."}}, "run_times": {"relaxation_and_ground_state": ["The learned potential PET-MAD, first guess at the structure, which DFT may not use (9 atoms): 12 s on 4 vCPUs (AMD EPYC).", "Our DFT code, r²SCAN+rVV10 single point, 2 runs (9 atoms): 17 s (3×3×3 k-mesh) and 27 s (48 k-points, spin-polarised) on 4 vCPUs (Intel Xeon).", "Our DFT code, r²SCAN+rVV10 relaxation (9 atoms, 48 k-points, 8 steps): 36 s on 4 vCPUs (Intel Xeon).", "Our DFT code, r²SCAN+rVV10 relaxation (9 atoms, 150 k-points, 2 steps): 8 s on 16 vCPUs (Intel Xeon).", "Our DFT code, r²SCAN+rVV10 single point with band energies, 2 runs (9 atoms, 48 k-points): 11 s (bands at 14 k-points) and 15 s (bands at 34 k-points) on 4 vCPUs (Intel Xeon).", "Our DFT code, r²SCAN+rVV10+SOC single point with band energies, 2 runs (9 atoms, 3×3×3 k-mesh): 11 s (bands at 9 k-points) and 16 s (with a search for the band edges over many further k-points) on 16 vCPUs (Intel Xeon).", "Together these used 17 vCPU-minutes."]}}